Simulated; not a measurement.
{"formula": "Ta2Ni", "space_group": "I4/mcm", "property": "electric field gradients and quadrupole couplings", "method": {"name": "r²SCAN", "program": "our DFT code", "known_error": "In our tests on 74 crystals, 83 quadrupole couplings of various elements lay typically 10% from the measured ones, and within 25% four times in five, though small ones can be far off."}, "notes": ["The gradients are for atoms at rest. Vzz is the tensor's principal value of largest size. A coupling is the size of eQVzz/h, for the isotope's tabulated quadrupole moment Q (Stone, IAEA, INDC(NDS)-0833, 2021).", "Spin–orbit coupling is left out, which can move the gradients at and beside Ta. In our tests it moved some heavy elements' by next to nothing, and Bi's in Bi₂Se₃ by over half.", "The gradient at Ni is less sure than the known error says. In our repeats of gradients over 0.3 × 10²¹ V/m² that passed our other checks, our DFT code's and VASP's sizes differed by over a quarter at 17 of 48 sites of Ni and 12 of 44 of Ir, against 4% of all others."], "caution": "Some of these results are doubtful; see the notes after them.", "structure": {"cell": {"a": 6.19, "c": 4.84}, "sites": [["Ta", "8h", 0.1591, 0.6591, 0], ["Ni", "4a", 0, 0, 0.25]], "relaxed_in": "r²SCAN", "starting_structure": "a measured one from the Crystallography Open Database"}, "values": {"sites": {"Ta": {"Vzz_1e21_V_per_m2": -8.99, "asymmetry": 0.78, "isotope": "181Ta", "quadrupole_coupling_size_MHz": 689, "highest_NQR_line_MHz": 138}, "Ni": {"Vzz_1e21_V_per_m2": 3.09, "asymmetry": 0.0, "Vzz_axis": "along c (towards a neighbouring Ni)", "isotope": "61Ni", "quadrupole_coupling_size_MHz": 12.1, "highest_NQR_line_MHz": 6.04}}}, "ground_state": {"method": "r²SCAN", "program": "our DFT code", "energy_above_hull_meV_per_atom": 0, "magnetic_order": "none"}, "notes_on_the_results": {"notes": ["By Löwdin's projections, Ni's d orbitals hold 8.70 electrons, and dxy + dx²−y² − (dxz + dyz)/2 − dz² is +0.05, with z along the axis of Vzz. These counts move charge from anions to cations, so they compare only between sites with like neighbours, and to about 0.03 electron. A positive imbalance makes Vzz more positive, but uneven p orbitals, which aren't counted, often outweigh it.", "At Ta, a coarser mesh of k-points may change the gradient by up to a quarter, or by 0.04 × 10²¹ V/m² where it is small."]}, "run_times": {"this_property": ["Our DFT code, r²SCAN single point with electric field gradients (6 atoms, 17×17×17 k-mesh): 18 s on 16 vCPUs (Intel Xeon).", "Our DFT code, r²SCAN single point with electric field gradients (6 atoms, 13×13×13 k-mesh): 22 s on 4 vCPUs (Intel Xeon).", "Our DFT code, r²SCAN single point (6 atoms, 10×10×10 k-mesh): 15 s on 4 vCPUs (Intel Xeon).", "Together these used 7.3 vCPU-minutes."]}}